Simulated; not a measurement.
{"material": "amorphous Be₀.₅Hf₀.₅O₀.₉₁N₀.₃₉ on GaN", "family": "amorphous insulators on GaN and silicon carbide", "design": {"channel": "GaN", "host": "Be", "guest": "Hf", "share": 0.5, "nitrogen": 0.3}, "what": "one periodic stack of amorphous Be₀.₅Hf₀.₅O₀.₉₁N₀.₃₉ and GaN(0001), with two interfaces", "formula": "Be28Ga120Hf28H18N144O57", "method": "Quenched from the melt with the learned potential PET-MAD, and partly relaxed in r²SCAN with the channel's inner planes held. The barriers use this stack's line-up, HSE06 edges for the channel, and dielectric-dependent PBE0 edges for the vibrating glass. The channel is two mirrored halves, whose backs are capped with hydrogen and face each other across a gap.", "check_against_measurements": {"summary": "Barriers for holes were compared with 18 photoemission values from three groups, mostly of simple oxides on GaN. A change of insulator within one group's values was 0.63 eV off, against 1.03 eV for predicting no change, but among the metal oxides alone it was hardly better than predicting no change. Barriers for electrons failed the same check (1.6 eV off, no better than no change), and oxynitrides, the interface's own dipole and the other properties are unchecked.", "properties": {"barrier for holes": {"bar": "missed, with an error in a change of 0.63 eV, where 0.5 was allowed and predicting no change gives 1.03", "least_change_taken_as_resolved": "0.65 eV"}}, "failed": {"barrier for electrons": "an error in a change of 1.63 eV, against a bar of 0.50 and 1.60 for predicting no change"}}, "known_limit": "Against 12 measured cases on GaN and SiC, ten of this method's conduction edges were within about 0.8 eV, as often high as low. MgO's was about 3 eV too low, and that of an oxide of Al and Ti 1.5 eV too high. So a change in the barrier for electrons between insulators was no better than predicting none.", "caveats": ["By our own rule, a cell is partly crystallised if its cations' strongest Bragg peak is over half a perfect crystal's. Glassy ones have 0.15 to 0.4 of it, and some lie between.", "The hybrid's gaps of these glasses can miss those of real films by about 2 eV either way. Silica's is 9.9 eV against a measured 8.9 (Afanas'ev and Stesmans, 2000), and MgO's barriers on GaN are 2.3 eV for holes and 0.1 for electrons, against a measured 1.2 and 2.8 (Supardan and colleagues, 2019)."], "against_photoemission": "This very pair wasn't compared. In the check's HfO₂ on GaN, the barrier for holes is 0.31 eV above the median of 2 series of measurements (whose values span 1.3 eV). Nitrogen moves the valence edge, and this design may miss by another amount.", "quench_ps": 13.8, "partly_crystallised": false, "strongest_bragg_peak_of_the_cations": 0.165, "barriers_ev": {"electrons": 1.498, "holes": 0.136}, "r2scan_gap_at_one_k_point_ev": 1.777, "largest_force_left_ev_angstrom": 0.359, "structure_from_learned_potential": {"lattice_angstrom": [[9.567, 5.524, 0.0], [-9.567, 5.524, 0.0], [0.0, 0.0, 45.337]], "sites_fractional": [["Ga", 0.999, 0.4984, 0.6186], ["Ga", 0.1681, 0.8392, 0.6197], ["Ga", 0.0061, 0.0076, 0.6195], ["Ga", 0.166, 0.3347, 0.6187], ["Ga", 0.3344, 0.6684, 0.6164], ["Ga", 0.34, 0.1691, 0.6214], ["Ga", 0.5053, 0.4989, 0.6172], ["Ga", 0.6668, 0.8333, 0.6188], ["Ga", 0.4989, 0.0007, 0.6199], ["Ga", 0.668, 0.3346, 0.6175], ["Ga", 0.8377, 0.6721, 0.6184], ["Ga", 0.8302, 0.1649, 0.6189], ["N", 0.1652, 0.6675, 0.6054], ["N", 0.3342, 0.0017, 0.6047], ["N", 0.1742, 0.1723, 0.6054], ["N", 0.336, 0.5, 0.6054], ["N", 0.5012, 0.8354, 0.6042], ["N", 0.5017, 0.3334, 0.604], ["N", 0.668, 0.6678, 0.6041], ["N", 0.835, 0.0011, 0.6051], ["N", 0.6653, 0.1663, 0.6045], ["N", 0.8357, 0.5028, 0.6047], ["N", 0.0031, 0.8393, 0.6045], ["N", 0.9982, 0.3319, 0.6047], ["Ga", 0.1659, 0.6672, 0.5617], ["Ga", 0.3335, 0.0005, 0.562], ["Ga", 0.1682, 0.1671, 0.5622], ["Ga", 0.3336, 0.4994, 0.5615], ["Ga", 0.5008, 0.8345, 0.5614], ["Ga", 0.4994, 0.3323, 0.5613], ["Ga", 0.6671, 0.6671, 0.5613], ["Ga", 0.8339, 0.0002, 0.5619], ["Ga", 0.6662, 0.1661, 0.5616], ["Ga", 0.8336, 0.5005, 0.5615], ["Ga", 0.0008, 0.8345, 0.5617], ["Ga", 0.9994, 0.3328, 0.5616], ["N", 0.0, 0.5, 0.5475], ["N", 0.1667, 0.8333, 0.5475], ["N", 0.0, 0.0, 0.5475], ["N", 0.1667, 0.3333, 0.5475], ["N", 0.3333, 0.6667, 0.5475], ["N", 0.3333, 0.1667, 0.5475], ["N", 0.5, 0.5, 0.5475], ["N", 0.6667, 0.8333, 0.5475], ["N", 0.5, 0.0, 0.5475], ["N", 0.6667, 0.3333, 0.5475], ["N", 0.8333, 0.6667, 0.5475], ["N", 0.8333, 0.1667, 0.5475], ["Ga", 0.0, 0.5, 0.5043], ["Ga", 0.1667, 0.8333, 0.5043], ["Ga", 0.0, 0.0, 0.5043], ["Ga", 0.1667, 0.3333, 0.5043], ["Ga", 0.3333, 0.6667, 0.5043], ["Ga", 0.3333, 0.1667, 0.5043], ["Ga", 0.5, 0.5, 0.5043], ["Ga", 0.6667, 0.8333, 0.5043], ["Ga", 0.5, 0.0, 0.5043], ["Ga", 0.6667, 0.3333, 0.5043], ["Ga", 0.8333, 0.6667, 0.5043], ["Ga", 0.8333, 0.1667, 0.5043], ["N", 0.1667, 0.6667, 0.4902], ["N", 0.3333, 1.0, 0.4902], ["N", 0.1667, 0.1667, 0.4902], ["N", 0.3333, 0.5, 0.4902], ["N", 0.5, 0.8333, 0.4902], ["N", 0.5, 0.3333, 0.4902], ["N", 0.6667, 0.6667, 0.4902], ["N", 0.8333, 1.0, 0.4902], ["N", 0.6667, 0.1667, 0.4902], ["N", 0.8333, 0.5, 0.4902], ["N", 0.0, 0.8333, 0.4902], ["N", 1.0, 0.3333, 0.4902], ["Ga", 0.1667, 0.6667, 0.447], ["Ga", 0.3333, 1.0, 0.447], ["Ga", 0.1667, 0.1667, 0.447], ["Ga", 0.3333, 0.5, 0.447], ["Ga", 0.5, 0.8333, 0.447], ["Ga", 0.5, 0.3333, 0.447], ["Ga", 0.6667, 0.6667, 0.447], ["Ga", 0.8333, 1.0, 0.447], ["Ga", 0.6667, 0.1667, 0.447], ["Ga", 0.8333, 0.5, 0.447], ["Ga", 0.0, 0.8333, 0.447], ["Ga", 1.0, 0.3333, 0.447], ["N", 0.0, 0.5, 0.4329], ["N", 0.1667, 0.8333, 0.4329], ["N", 0.0, 0.0, 0.4329], ["N", 0.1667, 0.3333, 0.4329], ["N", 0.3333, 0.6667, 0.4329], ["N", 0.3333, 0.1667, 0.4329], ["N", 0.5, 0.5, 0.4329], ["N", 0.6667, 0.8333, 0.4329], ["N", 0.5, 0.0, 0.4329], ["N", 0.6667, 0.3333, 0.4329], ["N", 0.8333, 0.6667, 0.4329], ["N", 0.8333, 0.1667, 0.4329], ["Ga", 0.0, 0.5, 0.3897], ["Ga", 0.1667, 0.8333, 0.3897], ["Ga", 0.0, 0.0, 0.3897], ["Ga", 0.1667, 0.3333, 0.3897], ["Ga", 0.3333, 0.6667, 0.3897], ["Ga", 0.3333, 0.1667, 0.3897], ["Ga", 0.5, 0.5, 0.3897], ["Ga", 0.6667, 0.8333, 0.3897], ["Ga", 0.5, 0.0, 0.3897], ["Ga", 0.6667, 0.3333, 0.3897], ["Ga", 0.8333, 0.6667, 0.3897], ["Ga", 0.8333, 0.1667, 0.3897], ["N", 0.1667, 0.6667, 0.3756], ["N", 0.3333, 1.0, 0.3756], ["N", 0.1667, 0.1667, 0.3756], ["N", 0.3333, 0.5, 0.3756], ["N", 0.5, 0.8333, 0.3756], ["N", 0.5, 0.3333, 0.3756], ["N", 0.6667, 0.6667, 0.3756], ["N", 0.8333, 1.0, 0.3756], ["N", 0.6667, 0.1667, 0.3756], ["N", 0.8333, 0.5, 0.3756], ["N", 0.0, 0.8333, 0.3756], ["N", 1.0, 0.3333, 0.3756], ["H", 0.3333, 1.0, 0.3531], ["H", 0.1667, 0.1667, 0.3531], ["H", 0.3333, 0.5, 0.3531], ["H", 0.5, 0.8333, 0.3531], ["H", 0.6667, 0.6667, 0.3531], ["H", 0.6667, 0.1667, 0.3531], ["H", 0.8333, 0.5, 0.3531], ["H", 0.0, 0.8333, 0.3531], ["H", 1.0, 0.3333, 0.3531], ["Ga", 0.9987, 0.4994, 0.998], ["Ga", 0.1642, 0.8277, 0.0003], ["Ga", 0.0032, 0.996, 0.0003], ["Ga", 0.1694, 0.3281, 0.0002], ["Ga", 0.3312, 0.6634, 0.9975], ["Ga", 0.3346, 0.157, 0.005], ["Ga", 0.4897, 0.4848, 0.9986], ["Ga", 0.6651, 0.8291, 0.006], ["Ga", 0.5129, 0.9996, 0.0012], ["Ga", 0.6664, 0.334, 0.0013], ["Ga", 0.8348, 0.6619, 0.9998], ["Ga", 0.8179, 0.1537, 0.9994], ["N", 0.1655, 0.661, 0.0147], ["N", 0.3378, 0.9886, 0.015], ["N", 0.1674, 0.1626, 0.015], ["N", 0.333, 0.4988, 0.0136], ["N", 0.498, 0.8267, 0.0146], ["N", 0.4992, 0.3295, 0.016], ["N", 0.6618, 0.658, 0.0117], ["N", 0.8344, 0.9963, 0.0134], ["N", 0.667, 0.1716, 0.0162], ["N", 0.8341, 0.4968, 0.0146], ["N", 0.9969, 0.8291, 0.0148], ["N", 0.9938, 0.3239, 0.011], ["Ga", 0.1665, 0.6658, 0.057], ["Ga", 0.3336, 0.9972, 0.0579], ["Ga", 0.1666, 0.1668, 0.058], ["Ga", 0.3337, 0.5007, 0.0568], ["Ga", 0.4975, 0.8318, 0.058], ["Ga", 0.5008, 0.3337, 0.0582], ["Ga", 0.666, 0.6636, 0.0572], ["Ga", 0.8351, 0.0012, 0.0578], ["Ga", 0.6667, 0.168, 0.0584], ["Ga", 0.8342, 0.4994, 0.0573], ["Ga", 0.9999, 0.8326, 0.0575], ["Ga", 0.9992, 0.3331, 0.056], ["N", 0.0, 0.5, 0.0714], ["N", 0.1667, 0.8333, 0.0714], ["N", 0.0, 0.0, 0.0714], ["N", 0.1667, 0.3333, 0.0714], ["N", 0.3333, 0.6667, 0.0714], ["N", 0.3333, 0.1667, 0.0714], ["N", 0.5, 0.5, 0.0714], ["N", 0.6667, 0.8333, 0.0714], ["N", 0.5, 0.0, 0.0714], ["N", 0.6667, 0.3333, 0.0714], ["N", 0.8333, 0.6667, 0.0714], ["N", 0.8333, 0.1667, 0.0714], ["Ga", 0.0, 0.5, 0.1146], ["Ga", 0.1667, 0.8333, 0.1146], ["Ga", 0.0, 0.0, 0.1146], ["Ga", 0.1667, 0.3333, 0.1146], ["Ga", 0.3333, 0.6667, 0.1146], ["Ga", 0.3333, 0.1667, 0.1146], ["Ga", 0.5, 0.5, 0.1146], ["Ga", 0.6667, 0.8333, 0.1146], ["Ga", 0.5, 0.0, 0.1146], ["Ga", 0.6667, 0.3333, 0.1146], ["Ga", 0.8333, 0.6667, 0.1146], ["Ga", 0.8333, 0.1667, 0.1146], ["N", 0.1667, 0.6667, 0.1287], ["N", 0.3333, 1.0, 0.1287], ["N", 0.1667, 0.1667, 0.1287], ["N", 0.3333, 0.5, 0.1287], ["N", 0.5, 0.8333, 0.1287], ["N", 0.5, 0.3333, 0.1287], ["N", 0.6667, 0.6667, 0.1287], ["N", 0.8333, 1.0, 0.1287], ["N", 0.6667, 0.1667, 0.1287], ["N", 0.8333, 0.5, 0.1287], ["N", 0.0, 0.8333, 0.1287], ["N", 1.0, 0.3333, 0.1287], ["Ga", 0.1667, 0.6667, 0.1719], ["Ga", 0.3333, 1.0, 0.1719], ["Ga", 0.1667, 0.1667, 0.1719], ["Ga", 0.3333, 0.5, 0.1719], ["Ga", 0.5, 0.8333, 0.1719], ["Ga", 0.5, 0.3333, 0.1719], ["Ga", 0.6667, 0.6667, 0.1719], ["Ga", 0.8333, 1.0, 0.1719], ["Ga", 0.6667, 0.1667, 0.1719], ["Ga", 0.8333, 0.5, 0.1719], ["Ga", 0.0, 0.8333, 0.1719], ["Ga", 1.0, 0.3333, 0.1719], ["N", 0.0, 0.5, 0.186], ["N", 0.1667, 0.8333, 0.186], ["N", 0.0, 0.0, 0.186], ["N", 0.1667, 0.3333, 0.186], ["N", 0.3333, 0.6667, 0.186], ["N", 0.3333, 0.1667, 0.186], ["N", 0.5, 0.5, 0.186], ["N", 0.6667, 0.8333, 0.186], ["N", 0.5, 0.0, 0.186], ["N", 0.6667, 0.3333, 0.186], ["N", 0.8333, 0.6667, 0.186], ["N", 0.8333, 0.1667, 0.186], ["Ga", 0.0, 0.5, 0.2291], ["Ga", 0.1667, 0.8333, 0.2291], ["Ga", 0.0, 0.0, 0.2291], ["Ga", 0.1667, 0.3333, 0.2291], ["Ga", 0.3333, 0.6667, 0.2291], ["Ga", 0.3333, 0.1667, 0.2291], ["Ga", 0.5, 0.5, 0.2291], ["Ga", 0.6667, 0.8333, 0.2291], ["Ga", 0.5, 0.0, 0.2291], ["Ga", 0.6667, 0.3333, 0.2291], ["Ga", 0.8333, 0.6667, 0.2291], ["Ga", 0.8333, 0.1667, 0.2291], ["N", 0.1667, 0.6667, 0.2433], ["N", 0.3333, 1.0, 0.2433], ["N", 0.1667, 0.1667, 0.2433], ["N", 0.3333, 0.5, 0.2433], ["N", 0.5, 0.8333, 0.2433], ["N", 0.5, 0.3333, 0.2433], ["N", 0.6667, 0.6667, 0.2433], ["N", 0.8333, 1.0, 0.2433], ["N", 0.6667, 0.1667, 0.2433], ["N", 0.8333, 0.5, 0.2433], ["N", 0.0, 0.8333, 0.2433], ["N", 1.0, 0.3333, 0.2433], ["H", 0.3333, 1.0, 0.2658], ["H", 0.1667, 0.1667, 0.2658], ["H", 0.3333, 0.5, 0.2658], ["H", 0.5, 0.8333, 0.2658], ["H", 0.6667, 0.6667, 0.2658], ["H", 0.6667, 0.1667, 0.2658], ["H", 0.8333, 0.5, 0.2658], ["H", 0.0, 0.8333, 0.2658], ["H", 1.0, 0.3333, 0.2658], ["O", 0.9763, 0.6975, 0.9096], ["O", 0.8455, 0.5013, 0.7105], ["N", 0.7881, 0.4756, 0.8005], ["N", 0.7892, 0.957, 0.7169], ["Be", 0.8788, 0.0306, 0.8529], ["N", 0.0478, 0.8943, 0.8138], ["Hf", 0.0005, 0.6866, 0.6864], ["N", 0.0225, 0.5319, 0.9561], ["O", 0.0372, 0.5168, 0.8734], ["Hf", 0.1891, 0.0282, 0.6884], ["Be", 0.491, 0.2017, 0.7268], ["Hf", 0.1486, 0.796, 0.7911], ["N", 0.9986, 0.6736, 0.7631], ["N", 0.3706, 0.1774, 0.6632], ["Be", 0.0859, 0.1017, 0.8788], ["Hf", 0.4796, 0.6419, 0.6832], ["Be", 0.5587, 0.6382, 0.7994], ["Hf", 0.8628, 0.7816, 0.8369], ["Be", 0.176, 0.6857, 0.9556], ["N", 0.1682, 0.8442, 0.6621], ["O", 0.9229, 0.1872, 0.9431], ["O", 0.645, 0.3375, 0.96], ["Be", 0.3004, 0.9546, 0.7437], ["O", 0.8008, 0.1612, 0.6599], ["N", 0.2178, 0.4624, 0.9063], ["Be", 0.0087, 0.8242, 0.7457], ["N", 0.4925, 0.3171, 0.8135], ["Be", 0.5461, 0.2224, 0.8365], ["O", 0.4519, 0.4209, 0.8768], ["O", 0.8585, 0.333, 0.7581], ["Hf", 0.1947, 0.0026, 0.9384], ["O", 0.829, 0.6288, 0.9597], ["Be", 0.1529, 0.4752, 0.8753], ["O", 0.4277, 0.5534, 0.8196], ["N", 0.9999, 0.8442, 0.7098], ["O", 0.4317, 0.2469, 0.9182], ["O", 0.4607, 0.4136, 0.96], ["Hf", 0.1318, 0.7414, 0.8774], ["O", 0.5313, 0.4958, 0.6602], ["N", 0.1387, 0.8126, 0.9586], ["N", 0.0235, 0.0367, 0.6616], ["Be", 0.8335, 0.5795, 0.7726], ["Hf", 0.7009, 0.2676, 0.7861], ["O", 0.5655, 0.3446, 0.709], ["O", 0.7195, 0.5757, 0.7513], ["Hf", 0.0682, 0.3913, 0.9376], ["O", 0.1678, 0.1938, 0.7055], ["O", 0.3354, 0.303, 0.7602], ["N", 0.3249, 0.7305, 0.8746], ["O", 0.9995, 0.1804, 0.8658], ["Be", 0.6541, 0.4629, 0.8194], ["Hf", 0.0334, 0.2599, 0.8261], ["Be", 0.8234, 0.6394, 0.8994], ["O", 0.9877, 0.4754, 0.6606], ["O", 0.2422, 0.9365, 0.9011], ["O", 0.6968, 0.4941, 0.9115], ["N", 0.489, 0.9896, 0.662], ["Be", 0.7178, 0.4885, 0.9458], ["Hf", 0.3727, 0.6936, 0.7458], ["O", 0.8884, 0.309, 0.8191], ["O", 0.1842, 0.2239, 0.8102], ["O", 0.1983, 0.4385, 0.8451], ["O", 0.7238, 0.9453, 0.8649], ["Hf", 0.3576, 0.3557, 0.8367], ["Be", 0.0666, 0.403, 0.6771], ["Be", 0.1579, 0.9846, 0.8389], ["Be", 0.7971, 0.8729, 0.889], ["Be", 0.0956, 0.196, 0.6755], ["O", 0.5019, 0.5876, 0.917], ["O", 0.7394, 0.7027, 0.8824], ["O", 0.8967, 0.8657, 0.7638], ["Be", 0.9808, 0.6734, 0.9449], ["O", 0.3359, 0.6622, 0.6582], ["N", 0.9931, 0.3405, 0.7096], ["N", 0.686, 0.3799, 0.8541], ["O", 0.8291, 0.9504, 0.9195], ["O", 0.3211, 0.8439, 0.7637], ["Be", 0.4799, 0.2773, 0.9524], ["N", 0.163, 0.6718, 0.7112], ["O", 0.6547, 0.0302, 0.9706], ["O", 0.357, 0.5232, 0.7169], ["N", 0.84, 0.684, 0.6601], ["O", 0.1413, 0.3372, 0.6599], ["N", 0.6615, 0.8263, 0.6608], ["Be", 0.5977, 0.0002, 0.8036], ["Be", 0.6862, 0.5945, 0.6722], ["Be", 0.3029, 0.0348, 0.8722], ["O", 0.9473, 0.6739, 0.8518], ["O", 0.0296, 0.0069, 0.9602], ["O", 0.6634, 0.6511, 0.7032], ["Be", 0.5191, 0.3296, 0.6738], ["O", 0.6936, 0.1557, 0.7126], ["Hf", 0.5569, 0.9743, 0.869], ["O", 0.0256, 0.1891, 0.7608], ["Hf", 0.05, 0.0389, 0.7845], ["N", 0.4825, 0.8033, 0.7089], ["O", 0.1968, 0.3478, 0.9594], ["Hf", 0.7088, 0.7585, 0.7436], ["O", 0.1707, 0.962, 0.7601], ["O", 0.1706, 0.6583, 0.816], ["O", 0.9097, 0.0421, 0.817], ["O", 0.2303, 0.9024, 0.8478], ["O", 0.6008, 0.1279, 0.8204], ["O", 0.6868, 0.6404, 0.8162], ["N", 0.3649, 0.0384, 0.7126], ["Hf", 0.0267, 0.5111, 0.739], ["Hf", 0.3182, 0.8091, 0.6833], ["Hf", 0.2109, 0.3388, 0.7373], ["N", 0.5402, 0.7104, 0.7693], ["Hf", 0.8806, 0.4659, 0.8396], ["O", 0.1252, 0.1298, 0.9132], ["Be", 0.591, 0.561, 0.8926], ["O", 0.5452, 0.8834, 0.9095], ["O", 0.6976, 0.0696, 0.7756], ["O", 0.2204, 0.1183, 0.8597], ["Be", 0.4444, 0.2839, 0.7777], ["Hf", 0.8037, 0.3212, 0.6856], ["O", 0.4646, 0.12, 0.8656], ["N", 0.3223, 0.6859, 0.9564], ["Hf", 0.7206, 0.0486, 0.9284], ["O", 0.3514, 0.1333, 0.9652], ["Be", 0.4358, 0.0853, 0.6774], ["Be", 0.9796, 0.0686, 0.9336], ["Hf", 0.3403, 0.6721, 0.8326], ["Hf", 0.6045, 0.2852, 0.8931], ["Hf", 0.3888, 0.6812, 0.9156], ["Be", 0.6944, 0.4839, 0.7229], ["N", 0.682, 0.1557, 0.8977], ["O", 0.1906, 0.5066, 0.7592], ["O", 0.5298, 0.224, 0.7607], ["O", 0.6642, 0.3415, 0.6588], ["O", 0.9437, 0.9372, 0.8688], ["Hf", 0.3439, 0.3766, 0.9216], ["Hf", 0.8584, 0.8719, 0.682], ["Hf", 0.6482, 0.9801, 0.6851], ["Hf", 0.8401, 0.1453, 0.7406], ["O", 0.5044, 0.8682, 0.8247]]}, "structure_after_r2scan": {"lattice_angstrom": [[9.567, 5.524, 0.0], [-9.567, 5.524, 0.0], [0.0, 0.0, 45.337]], "sites_fractional": [["Ga", 0.9994, 0.4997, 0.6182], ["Ga", 0.1673, 0.8409, 0.62], ["Ga", 0.0059, 0.0083, 0.6194], ["Ga", 0.166, 0.3359, 0.618], ["Ga", 0.3344, 0.6694, 0.6166], ["Ga", 0.3398, 0.1705, 0.6213], ["Ga", 0.5059, 0.5009, 0.6174], ["Ga", 0.6663, 0.8354, 0.6188], ["Ga", 0.4983, 0.0013, 0.6195], ["Ga", 0.6682, 0.3353, 0.6177], ["Ga", 0.8371, 0.6736, 0.6187], ["Ga", 0.8303, 0.1662, 0.6186], ["N", 0.1656, 0.6691, 0.6054], ["N", 0.3336, 0.0029, 0.6046], ["N", 0.174, 0.1735, 0.6051], ["N", 0.3365, 0.5015, 0.6053], ["N", 0.5003, 0.8359, 0.604], ["N", 0.5026, 0.3354, 0.6041], ["N", 0.6678, 0.6694, 0.6041], ["N", 0.8351, 0.0027, 0.6048], ["N", 0.6655, 0.1677, 0.6043], ["N", 0.8355, 0.5039, 0.6048], ["N", 0.0026, 0.84, 0.6044], ["N", 0.9981, 0.3332, 0.6043], ["Ga", 0.1661, 0.6676, 0.5619], ["Ga", 0.3334, 0.0006, 0.5621], ["Ga", 0.1682, 0.1671, 0.5621], ["Ga", 0.3339, 0.4999, 0.5616], ["Ga", 0.5008, 0.8346, 0.5614], ["Ga", 0.4996, 0.3326, 0.5615], ["Ga", 0.6672, 0.6674, 0.5615], ["Ga", 0.8339, 0.0003, 0.5619], ["Ga", 0.6661, 0.1663, 0.5616], ["Ga", 0.8335, 0.5007, 0.5617], ["Ga", 0.0007, 0.8346, 0.5618], ["Ga", 0.9992, 0.3329, 0.5614], ["N", 0.0, 0.5, 0.5475], ["N", 0.1667, 0.8333, 0.5475], ["N", 0.0, 0.0, 0.5475], ["N", 0.1667, 0.3333, 0.5475], ["N", 0.3333, 0.6667, 0.5475], ["N", 0.3333, 0.1667, 0.5475], ["N", 0.5, 0.5, 0.5475], ["N", 0.6667, 0.8333, 0.5475], ["N", 0.5, 0.0, 0.5475], ["N", 0.6667, 0.3333, 0.5475], ["N", 0.8333, 0.6667, 0.5475], ["N", 0.8333, 0.1667, 0.5475], ["Ga", 0.0, 0.5, 0.5043], ["Ga", 0.1667, 0.8333, 0.5043], ["Ga", 0.0, 0.0, 0.5043], ["Ga", 0.1667, 0.3333, 0.5043], ["Ga", 0.3333, 0.6667, 0.5043], ["Ga", 0.3333, 0.1667, 0.5043], ["Ga", 0.5, 0.5, 0.5043], ["Ga", 0.6667, 0.8333, 0.5043], ["Ga", 0.5, 0.0, 0.5043], ["Ga", 0.6667, 0.3333, 0.5043], ["Ga", 0.8333, 0.6667, 0.5043], ["Ga", 0.8333, 0.1667, 0.5043], ["N", 0.1667, 0.6667, 0.4902], ["N", 0.3333, 1.0, 0.4902], ["N", 0.1667, 0.1667, 0.4902], ["N", 0.3333, 0.5, 0.4902], ["N", 0.5, 0.8333, 0.4902], ["N", 0.5, 0.3333, 0.4902], ["N", 0.6667, 0.6667, 0.4902], ["N", 0.8333, 1.0, 0.4902], ["N", 0.6667, 0.1667, 0.4902], ["N", 0.8333, 0.5, 0.4902], ["N", 0.0, 0.8333, 0.4902], ["N", 1.0, 0.3333, 0.4902], ["Ga", 0.1667, 0.6667, 0.447], ["Ga", 0.3333, 1.0, 0.447], ["Ga", 0.1667, 0.1667, 0.447], ["Ga", 0.3333, 0.5, 0.447], ["Ga", 0.5, 0.8333, 0.447], ["Ga", 0.5, 0.3333, 0.447], ["Ga", 0.6667, 0.6667, 0.447], ["Ga", 0.8333, 1.0, 0.447], ["Ga", 0.6667, 0.1667, 0.447], ["Ga", 0.8333, 0.5, 0.447], ["Ga", 0.0, 0.8333, 0.447], ["Ga", 1.0, 0.3333, 0.447], ["N", 0.0, 0.5, 0.4329], ["N", 0.1667, 0.8333, 0.4329], ["N", 0.0, 0.0, 0.4329], ["N", 0.1667, 0.3333, 0.4329], ["N", 0.3333, 0.6667, 0.4329], ["N", 0.3333, 0.1667, 0.4329], ["N", 0.5, 0.5, 0.4329], ["N", 0.6667, 0.8333, 0.4329], ["N", 0.5, 0.0, 0.4329], ["N", 0.6667, 0.3333, 0.4329], ["N", 0.8333, 0.6667, 0.4329], ["N", 0.8333, 0.1667, 0.4329], ["Ga", 0.0, 0.5, 0.3897], ["Ga", 0.1667, 0.8333, 0.3897], ["Ga", 0.0, 0.0, 0.3897], ["Ga", 0.1667, 0.3333, 0.3897], ["Ga", 0.3333, 0.6667, 0.3897], ["Ga", 0.3333, 0.1667, 0.3897], ["Ga", 0.5, 0.5, 0.3897], ["Ga", 0.6667, 0.8333, 0.3897], ["Ga", 0.5, 0.0, 0.3897], ["Ga", 0.6667, 0.3333, 0.3897], ["Ga", 0.8333, 0.6667, 0.3897], ["Ga", 0.8333, 0.1667, 0.3897], ["N", 0.1667, 0.6667, 0.3756], ["N", 0.3333, 1.0, 0.3756], ["N", 0.1667, 0.1667, 0.3756], ["N", 0.3333, 0.5, 0.3756], ["N", 0.5, 0.8333, 0.3756], ["N", 0.5, 0.3333, 0.3756], ["N", 0.6667, 0.6667, 0.3756], ["N", 0.8333, 1.0, 0.3756], ["N", 0.6667, 0.1667, 0.3756], ["N", 0.8333, 0.5, 0.3756], ["N", 0.0, 0.8333, 0.3756], ["N", 1.0, 0.3333, 0.3756], ["H", 0.3333, 1.0, 0.3531], ["H", 0.1667, 0.1667, 0.3531], ["H", 0.3333, 0.5, 0.3531], ["H", 0.5, 0.8333, 0.3531], ["H", 0.6667, 0.6667, 0.3531], ["H", 0.6667, 0.1667, 0.3531], ["H", 0.8333, 0.5, 0.3531], ["H", 0.0, 0.8333, 0.3531], ["H", 1.0, 0.3333, 0.3531], ["Ga", 0.9991, 0.5, 0.9987], ["Ga", 0.1614, 0.8298, 0.9998], ["Ga", 0.9994, 0.9965, 0.0004], ["Ga", 0.169, 0.3323, 0.9996], ["Ga", 0.3297, 0.668, 0.9973], ["Ga", 0.3334, 0.1602, 0.0044], ["Ga", 0.4903, 0.4889, 0.9994], ["Ga", 0.6624, 0.8314, 0.0058], ["Ga", 0.5042, 0.9972, 0.9997], ["Ga", 0.6643, 0.3323, 0.0005], ["Ga", 0.834, 0.6632, 0.0005], ["Ga", 0.834, 0.1694, 0.9974], ["N", 0.164, 0.6652, 0.0149], ["N", 0.3343, 0.9916, 0.0147], ["N", 0.1656, 0.1645, 0.0145], ["N", 0.332, 0.5017, 0.0134], ["N", 0.4967, 0.8286, 0.0153], ["N", 0.4989, 0.3306, 0.016], ["N", 0.662, 0.6612, 0.0124], ["N", 0.8319, 0.0004, 0.0126], ["N", 0.6698, 0.1688, 0.0138], ["N", 0.8316, 0.4964, 0.0146], ["N", 0.9955, 0.831, 0.0152], ["N", 0.0005, 0.3313, 0.0132], ["Ga", 0.1663, 0.6663, 0.0569], ["Ga", 0.3334, 0.9974, 0.0575], ["Ga", 0.1664, 0.1673, 0.0575], ["Ga", 0.3329, 0.501, 0.0565], ["Ga", 0.4972, 0.8321, 0.058], ["Ga", 0.5008, 0.3336, 0.0581], ["Ga", 0.6659, 0.6643, 0.0572], ["Ga", 0.8347, 0.0022, 0.0573], ["Ga", 0.6676, 0.1677, 0.0568], ["Ga", 0.8339, 0.4991, 0.0572], ["Ga", 0.0, 0.8329, 0.0576], ["Ga", 0.0001, 0.3337, 0.0564], ["N", 0.0, 0.5, 0.0714], ["N", 0.1667, 0.8333, 0.0714], ["N", 0.0, 0.0, 0.0714], ["N", 0.1667, 0.3333, 0.0714], ["N", 0.3333, 0.6667, 0.0714], ["N", 0.3333, 0.1667, 0.0714], ["N", 0.5, 0.5, 0.0714], ["N", 0.6667, 0.8333, 0.0714], ["N", 0.5, 0.0, 0.0714], ["N", 0.6667, 0.3333, 0.0714], ["N", 0.8333, 0.6667, 0.0714], ["N", 0.8333, 0.1667, 0.0714], ["Ga", 0.0, 0.5, 0.1146], ["Ga", 0.1667, 0.8333, 0.1146], ["Ga", 0.0, 0.0, 0.1146], ["Ga", 0.1667, 0.3333, 0.1146], ["Ga", 0.3333, 0.6667, 0.1146], ["Ga", 0.3333, 0.1667, 0.1146], ["Ga", 0.5, 0.5, 0.1146], ["Ga", 0.6667, 0.8333, 0.1146], ["Ga", 0.5, 0.0, 0.1146], ["Ga", 0.6667, 0.3333, 0.1146], ["Ga", 0.8333, 0.6667, 0.1146], ["Ga", 0.8333, 0.1667, 0.1146], ["N", 0.1667, 0.6667, 0.1287], ["N", 0.3333, 1.0, 0.1287], ["N", 0.1667, 0.1667, 0.1287], ["N", 0.3333, 0.5, 0.1287], ["N", 0.5, 0.8333, 0.1287], ["N", 0.5, 0.3333, 0.1287], ["N", 0.6667, 0.6667, 0.1287], ["N", 0.8333, 1.0, 0.1287], ["N", 0.6667, 0.1667, 0.1287], ["N", 0.8333, 0.5, 0.1287], ["N", 0.0, 0.8333, 0.1287], ["N", 1.0, 0.3333, 0.1287], ["Ga", 0.1667, 0.6667, 0.1719], ["Ga", 0.3333, 1.0, 0.1719], ["Ga", 0.1667, 0.1667, 0.1719], ["Ga", 0.3333, 0.5, 0.1719], ["Ga", 0.5, 0.8333, 0.1719], ["Ga", 0.5, 0.3333, 0.1719], ["Ga", 0.6667, 0.6667, 0.1719], ["Ga", 0.8333, 1.0, 0.1719], ["Ga", 0.6667, 0.1667, 0.1719], ["Ga", 0.8333, 0.5, 0.1719], ["Ga", 0.0, 0.8333, 0.1719], ["Ga", 1.0, 0.3333, 0.1719], ["N", 0.0, 0.5, 0.186], ["N", 0.1667, 0.8333, 0.186], ["N", 0.0, 0.0, 0.186], ["N", 0.1667, 0.3333, 0.186], ["N", 0.3333, 0.6667, 0.186], ["N", 0.3333, 0.1667, 0.186], ["N", 0.5, 0.5, 0.186], ["N", 0.6667, 0.8333, 0.186], ["N", 0.5, 0.0, 0.186], ["N", 0.6667, 0.3333, 0.186], ["N", 0.8333, 0.6667, 0.186], ["N", 0.8333, 0.1667, 0.186], ["Ga", 0.0, 0.5, 0.2291], ["Ga", 0.1667, 0.8333, 0.2291], ["Ga", 0.0, 0.0, 0.2291], ["Ga", 0.1667, 0.3333, 0.2291], ["Ga", 0.3333, 0.6667, 0.2291], ["Ga", 0.3333, 0.1667, 0.2291], ["Ga", 0.5, 0.5, 0.2291], ["Ga", 0.6667, 0.8333, 0.2291], ["Ga", 0.5, 0.0, 0.2291], ["Ga", 0.6667, 0.3333, 0.2291], ["Ga", 0.8333, 0.6667, 0.2291], ["Ga", 0.8333, 0.1667, 0.2291], ["N", 0.1667, 0.6667, 0.2433], ["N", 0.3333, 1.0, 0.2433], ["N", 0.1667, 0.1667, 0.2433], ["N", 0.3333, 0.5, 0.2433], ["N", 0.5, 0.8333, 0.2433], ["N", 0.5, 0.3333, 0.2433], ["N", 0.6667, 0.6667, 0.2433], ["N", 0.8333, 1.0, 0.2433], ["N", 0.6667, 0.1667, 0.2433], ["N", 0.8333, 0.5, 0.2433], ["N", 0.0, 0.8333, 0.2433], ["N", 1.0, 0.3333, 0.2433], ["H", 0.3333, 1.0, 0.2658], ["H", 0.1667, 0.1667, 0.2658], ["H", 0.3333, 0.5, 0.2658], ["H", 0.5, 0.8333, 0.2658], ["H", 0.6667, 0.6667, 0.2658], ["H", 0.6667, 0.1667, 0.2658], ["H", 0.8333, 0.5, 0.2658], ["H", 0.0, 0.8333, 0.2658], ["H", 1.0, 0.3333, 0.2658], ["O", 0.966, 0.7272, 0.9084], ["O", 0.8459, 0.5018, 0.7106], ["N", 0.7728, 0.4792, 0.7996], ["N", 0.7849, 0.9588, 0.7178], ["Be", 0.8761, 0.0386, 0.8542], ["N", 0.094, 0.9482, 0.8093], ["Hf", 0.9975, 0.6933, 0.6871], ["N", 0.0231, 0.5221, 0.9573], ["O", 0.0162, 0.5303, 0.8735], ["Hf", 0.1904, 0.0339, 0.6895], ["Be", 0.4906, 0.2079, 0.7269], ["Hf", 0.1574, 0.8107, 0.7905], ["N", 0.9977, 0.684, 0.7645], ["N", 0.3695, 0.1807, 0.6628], ["Be", 0.0776, 0.0972, 0.878], ["Hf", 0.4797, 0.6459, 0.6839], ["Be", 0.5638, 0.6604, 0.7999], ["Hf", 0.8895, 0.8438, 0.8245], ["Be", 0.1621, 0.6804, 0.9561], ["N", 0.1648, 0.8475, 0.6623], ["O", 0.8696, 0.1903, 0.9555], ["O", 0.6402, 0.3471, 0.9598], ["Be", 0.3073, 0.9583, 0.7419], ["O", 0.8031, 0.1646, 0.6596], ["N", 0.2038, 0.4675, 0.9074], ["Be", 0.0101, 0.8336, 0.7465], ["N", 0.4769, 0.3214, 0.8136], ["Be", 0.537, 0.2337, 0.8372], ["O", 0.4446, 0.4454, 0.8773], ["O", 0.8526, 0.3348, 0.7577], ["Hf", 0.1954, 0.0078, 0.9382], ["O", 0.831, 0.6394, 0.9601], ["Be", 0.1571, 0.5163, 0.8763], ["O", 0.434, 0.5702, 0.8205], ["N", 0.9936, 0.8484, 0.7102], ["O", 0.4289, 0.2677, 0.9177], ["O", 0.4532, 0.4244, 0.9609], ["Hf", 0.1146, 0.7545, 0.8753], ["O", 0.5325, 0.5005, 0.6602], ["N", 0.1316, 0.8137, 0.9579], ["N", 0.0237, 0.0386, 0.6612], ["Be", 0.8305, 0.5886, 0.7731], ["Hf", 0.7011, 0.2767, 0.7867], ["O", 0.5641, 0.3498, 0.7089], ["O", 0.7232, 0.5818, 0.75], ["Hf", 0.0399, 0.3753, 0.9366], ["O", 0.164, 0.1977, 0.7045], ["O", 0.2936, 0.2612, 0.7604], ["N", 0.2803, 0.7035, 0.875], ["O", 0.9977, 0.1852, 0.8675], ["Be", 0.6429, 0.4582, 0.8205], ["Hf", 0.0234, 0.2674, 0.8282], ["Be", 0.807, 0.6545, 0.8997], ["O", 0.9898, 0.4775, 0.6601], ["O", 0.2427, 0.9454, 0.9013], ["O", 0.7099, 0.5039, 0.9126], ["N", 0.4871, 0.9911, 0.6613], ["Be", 0.7277, 0.4963, 0.946], ["Hf", 0.3745, 0.6996, 0.746], ["O", 0.8821, 0.3235, 0.8199], ["O", 0.1795, 0.2475, 0.8107], ["O", 0.1889, 0.4505, 0.8455], ["O", 0.723, 0.9628, 0.8654], ["Hf", 0.3506, 0.3716, 0.8375], ["Be", 0.0766, 0.4142, 0.6765], ["Be", 0.1849, 0.0142, 0.8374], ["Be", 0.7829, 0.8759, 0.8873], ["Be", 0.0939, 0.1979, 0.6743], ["O", 0.4914, 0.6088, 0.9182], ["O", 0.7181, 0.7105, 0.8849], ["O", 0.9085, 0.8831, 0.7667], ["Be", 0.975, 0.7128, 0.9432], ["O", 0.3343, 0.6633, 0.6583], ["N", 0.0125, 0.3564, 0.7097], ["N", 0.6762, 0.395, 0.8533], ["O", 0.8121, 0.9548, 0.9193], ["O", 0.3274, 0.8529, 0.763], ["Be", 0.4752, 0.2916, 0.9519], ["N", 0.1584, 0.6772, 0.7114], ["O", 0.5807, 0.9995, 0.9638], ["O", 0.3567, 0.5248, 0.7172], ["N", 0.8375, 0.6871, 0.6602], ["O", 0.142, 0.3398, 0.659], ["N", 0.6608, 0.8329, 0.6607], ["Be", 0.5849, 0.0039, 0.8045], ["Be", 0.6848, 0.601, 0.673], ["Be", 0.3048, 0.0469, 0.8736], ["O", 0.9553, 0.7065, 0.8438], ["O", 0.0153, 0.9917, 0.9603], ["O", 0.6647, 0.664, 0.7031], ["Be", 0.5201, 0.3323, 0.6738], ["O", 0.7003, 0.1623, 0.7124], ["Hf", 0.5705, 0.0095, 0.867], ["O", 0.0175, 0.1945, 0.7598], ["Hf", 0.1075, 0.0887, 0.7777], ["N", 0.4777, 0.8059, 0.7084], ["O", 0.1741, 0.3359, 0.9582], ["Hf", 0.7194, 0.7676, 0.7453], ["O", 0.1765, 0.9661, 0.7549], ["O", 0.172, 0.6672, 0.8138], ["O", 0.9029, 0.0447, 0.8189], ["O", 0.2406, 0.9195, 0.848], ["O", 0.5949, 0.1365, 0.8217], ["O", 0.7048, 0.6841, 0.8121], ["N", 0.3717, 0.0442, 0.7114], ["Hf", 0.025, 0.5201, 0.7401], ["Hf", 0.3155, 0.8114, 0.6833], ["Hf", 0.1903, 0.3467, 0.7339], ["N", 0.5432, 0.7208, 0.7683], ["Hf", 0.8754, 0.4875, 0.8392], ["O", 0.0988, 0.099, 0.9125], ["Be", 0.5682, 0.5903, 0.8907], ["O", 0.5238, 0.8972, 0.9045], ["O", 0.6854, 0.0679, 0.7769], ["O", 0.2228, 0.1325, 0.8605], ["Be", 0.4299, 0.2803, 0.7777], ["Hf", 0.8111, 0.3257, 0.6851], ["O", 0.4653, 0.1392, 0.8669], ["N", 0.3169, 0.6988, 0.9572], ["Hf", 0.6964, 0.0491, 0.9292], ["O", 0.35, 0.1431, 0.9644], ["Be", 0.4359, 0.0889, 0.6766], ["Be", 0.9622, 0.0245, 0.9315], ["Hf", 0.3315, 0.6765, 0.8336], ["Hf", 0.608, 0.3065, 0.894], ["Hf", 0.3726, 0.696, 0.916], ["Be", 0.6967, 0.4822, 0.7234], ["N", 0.6912, 0.1778, 0.8976], ["O", 0.1886, 0.5136, 0.7591], ["O", 0.525, 0.2318, 0.761], ["O", 0.6657, 0.3406, 0.6591], ["O", 0.9341, 0.9373, 0.8665], ["Hf", 0.3416, 0.4002, 0.9226], ["Hf", 0.8554, 0.8771, 0.6823], ["Hf", 0.6452, 0.9845, 0.6852], ["Hf", 0.8245, 0.136, 0.7433], ["O", 0.4957, 0.8764, 0.8262]]}, "definitions": "The barrier for holes is the channel's valence edge less the insulator's, and that for electrons is the insulator's conduction edge less the channel's. By our own rule, the glass's valence edge passes over one filled level for every 20 anions, which in oxides usually puts it 0.2 to 0.7 eV under the highest, and with nitrogen can put it further. Its conduction edge passes over up to as many empty levels that are spread over fewer than ten atoms.", "run_times": ["r²SCAN and HSE06 on the channel's crystal (4 atoms): 11 s on 16 vCPUs (Intel Xeon).", "melt, quench and vibrations of the glass with PET-MAD, 6 runs (120 atoms): 2,384 to 2,789 s each on 4 vCPUs (AMD EPYC).", "r²SCAN relaxation of the glass in the DFT code, 6 runs (120 atoms): 161 to 2,088 s each on 16 vCPUs (AMD EPYC, Intel Xeon).", "levels of the glass in the DFT code, once with HSE06 and twice with dielectric-dependent PBE0, 6 runs (120 atoms): 482 to 999 s each on 16 vCPUs (AMD EPYC, Intel Xeon).", "melt and quench of the insulator on the channel with PET-MAD, 10 runs (305 atoms): 638 to 2,749 s each on 16 vCPUs (AMD EPYC, Intel Xeon).", "r²SCAN relaxation of the stack in the DFT code, 10 runs (395 atoms): 361 to 945 s each on 16 vCPUs (AMD EPYC, Intel Xeon)."]}